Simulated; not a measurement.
{"formula": "U2H2Br3Cl", "space_group": "P3m1", "property": "electric field gradients and quadrupole couplings", "method": {"name": "r²SCAN+rVV10", "program": "dft", "known_error": "In our tests on 74 crystals, none a known magnet or with a U, 83 quadrupole couplings lay typically 10% from the measured ones, but small ones can be far off, and in four salts with nearly degenerate d orbitals Fe's Mössbauer splittings were mostly 1.6 to 3 times too large."}, "notes": ["The gradients are for atoms at rest. Vzz is the tensor's principal value of largest size. A coupling is the size of eQVzz/h, for the isotope's tabulated quadrupole moment Q (Stone, IAEA, INDC(NDS)-0833, 2021). A site's number counts its element's sites in the structure's order.", "Spin–orbit coupling is left out, which can move the gradients at and beside U. In our tests it moved some heavy elements' by next to nothing, and Bi's in Bi₂Se₃ by over half.", "Our tests had no ²H.", "The remaining notes are on the crystal's structure and ground state.", "A partly filled 5f shell has several states in r²SCAN, and a calculation can end in one that is up to 0.1 eV per atom above the lowest, with another gap and another ranking of the magnetic orders.", "The ground state's moments on uranium are the spins alone, without the orbital moments that spin–orbit coupling brings. The real moments on uranium, and their order, may be quite different, or they may vanish.", "r²SCAN puts the filled 5f levels of uranium too high and the empty ones too low, so the real gap may be much wider than r²SCAN's, as it was by 1.5 to 2 eV in our tests of three dioxides.", "With spin–orbit coupling a gap in r²SCAN+rVV10 is usually too narrow, so it needn't be nearer the real one than the gap without.", "r²SCAN+rVV10 can choose the wrong magnetic order, or give one to a crystal that really has none."], "caution": "The crystal's structure or ground state is in some doubt; see the notes after the results.", "values": {"sites": {"U1": {"Vzz_1e21_V_per_m2": null}, "U2": {"Vzz_1e21_V_per_m2": null}, "H1": {"Vzz_1e21_V_per_m2": -0.45, "asymmetry": 0.09, "isotope": "2H", "quadrupole_coupling_size_MHz": 0.031, "highest_NQR_line_MHz": 0.024}, "H2": {"Vzz_1e21_V_per_m2": -0.46, "asymmetry": 0.07, "isotope": "2H", "quadrupole_coupling_size_MHz": 0.032, "highest_NQR_line_MHz": 0.025}, "Br1": {"Vzz_1e21_V_per_m2": 3.64, "asymmetry": 0.21, "isotope": "79Br", "quadrupole_coupling_size_MHz": 27.2, "highest_NQR_line_MHz": 13.7}, "Br2": {"Vzz_1e21_V_per_m2": 3.51, "asymmetry": 0.11, "isotope": "79Br", "quadrupole_coupling_size_MHz": 26.2, "highest_NQR_line_MHz": 13.1}, "Br3": {"Vzz_1e21_V_per_m2": 3.08, "asymmetry": 0.08, "isotope": "79Br", "quadrupole_coupling_size_MHz": 23.0, "highest_NQR_line_MHz": 11.5}, "Cl": {"Vzz_1e21_V_per_m2": -0.29, "asymmetry": 0.66, "isotope": "35Cl", "quadrupole_coupling_size_MHz": 0.563, "highest_NQR_line_MHz": 0.301}}}, "structure": {"cell": {"a": 3.958, "c": 13.748}, "sites": [["U", "1a", 0, 0, 0], ["U", "1a", 0, 0, 0.4882], ["H", "1b", "1/3", "2/3", 0.4897], ["H", "1c", "2/3", "1/3", 1.0001], ["Br", "1b", "1/3", "2/3", 0.1432], ["Br", "1b", "1/3", "2/3", 0.8569], ["Br", "1c", "2/3", "1/3", 0.6317], ["Cl", "1c", "2/3", "1/3", 0.3599]], "relaxed_in": "r²SCAN+rVV10", "starting_structure": "a calculated one from the Open Quantum Materials Database"}, "ground_state": {"method": "r²SCAN+rVV10", "program": "dft", "energy_above_hull_meV_per_atom": 4, "magnetic_order": "ferrimagnetic", "kind_of_order_is_decided_in_this_method": false}, "notes_on_the_results": {"notes": ["In 10²¹ V/m², Vzz comes out as +21.2 (asymmetry 0.10) at U1 and +25.3 (asymmetry 0.07) at U2. That isn't given as a value, since the f shell may be partly filled, and this calculation can't be relied on for which of its orbitals are filled.", "By Löwdin's projections, Cl's p orbital along the axis of Vzz holds 1.78 electrons, and the two across it 1.78 each on average. These counts move charge from anions to cations, so they compare only between sites with like neighbours, and to about 0.03 electron. In our tests an imbalance of under 0.2 electron followed the gradient poorly.", "The gradients are those of the magnetic state, whose order, uneven filling of the orbitals or slight distortion can give a site a gradient or an asymmetry that the structure's symmetry forbids. Where it makes a site's atoms differ, the largest is given. Vzz runs from −0.29 to +0.22 at Cl, from +23.8 to +25.3 at U2 and from +3.39 to +3.64 at Br1. An NQR line leaves out the hyperfine field of that order, which would split it.", "The remaining notes are on the crystal's structure and ground state.", "The magnetic order is undecided, since the order that was lowest in rougher runs has no final run on this structure. Its opposed U moments are equal, as in an antiferromagnet, and it counts as ferrimagnetic only because the cell that was calculated lacks the symmetry that relates their sites in the structure that is given.", "The pattern of the opposed spins is in doubt, since the order that was lowest in rougher runs seems to lack a change of structure by which the ground state gained. In rougher runs, whose k-points may differ, another magnetic order lies only 0.7 meV per U below the one that is given, and has a gap in r²SCAN+rVV10 that is about 0.4 eV narrower.", "In its magnetic order, a distortion shifts atoms by up to 0.03 Å, which is averaged out in the structure that is given."]}, "run_times": {"this_property": ["r²SCAN+rVV10 single point with electric field gradients, with its SCF unconverged (32 atoms, 72 k-points, spin-polarised): 23 min on 16 vCPUs (Intel Xeon).", "r²SCAN+rVV10 single point with electric field gradients (32 atoms, 72 k-points, spin-polarised): 1.7 h on 16 vCPUs (Intel Xeon).", "r²SCAN+rVV10 single point (32 atoms, 72 k-points, spin-polarised): 32 min on 16 vCPUs (AMD EPYC).", "Together these used 42 vCPU-hours."]}}